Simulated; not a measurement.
{"step": "NiI2* → NiI* + I*", "face": "NiSi(111)", "about": "Part of a network of reactions for the thermal atomic layer deposition of NiSi on itself. The slab was cut from the crystal at rev-vdW-DF2's lattice (a = 5.156, b = 3.364, c = 5.600 Å), and is 8.2 Å thick, with its lowest 57% of atoms held and Ni and Si outermost. In rev-vdW-DF2 it had the lowest surface energy, by only 1 to 3%, of 39 endings of 9 low-index faces that aren't polar, each in its smallest cell, at chemical potentials midway between those of the film's equilibria with its two neighbouring solids. In rev-vdW-DF2's tests of this slab with Cl, CO and an adatom, a finer k-mesh than the energies' moved an energy of adsorption by up to 0.01 eV (0.8%), a wider cell (where the site was the same) by 0.009 eV (0.7%), and more held layers by 0.03 eV (2.3%), where the percentages are of those energies' mean size.", "method": "Plane-wave PAW DFT in our DFT code. rev-vdW-DF2 made the structures and vibrations, from starts that learned potentials proposed, and r²SCAN+rVV10, optB88-vdW and RPBE are single points on those structures. optB88-vdW is close kin to rev-vdW-DF2, so their agreement shows little, and RPBE has no dispersion, so it binds large fragments too weakly. A star marks what is adsorbed. Each fragment is alone in its cell on a clean face, where a film that grows is crowded and rough. Energies are electronic, with no zero-point energy unless they say so. The slab is Ni42Si48, with its lowest 51 atoms held, in a cell of 1.16 nm² by 25 Å, with a dipole correction. Its k-mesh is 2×2 shifted for structures and 3×3 shifted for energies, which are extrapolated from a Gaussian smearing of 0.2 eV. Each energy had a search for lower electronic states. rev-vdW-DF2's also tested for a magnet, and the other methods have spin only where it found one. Wavenumbers are with the slab held still, so by the reduced mass the stretch of a bond to one of its atoms is too low, by up to about half where that atom is much the lighter. Reactants and products are each at their lowest found, and apart, from runs that aren't among those timed here. Atoms count as bonded within 1.22 times the sum of their covalent radii plus 0.1 Å, and hollows of different stacking aren't told apart.", "search": "The learned potential PET-MAD began 18 scans and 40 guesses with the bonds half made, and refined the lowest, which it also tried at 24 other places. Another learned potential climbed from 32 copies of the lowest tops. DFT tried 4 of the lowest paths, and a lower one may exist. Moves between sites and conformers are taken to be faster than the step. One calculator jumped between all these structures, which is the likely cause of any warning on its trajectory's energy.", "known_errors": ["Against 15 barriers of small molecules on Ru, Rh, Ir and NiAl, derived from measurements (three are those of functionals that match molecular beams, one of them RPBE), the mean absolute error was 0.41 eV (46% of the mean size) in rev-vdW-DF2, 0.50 (55%) in r²SCAN+rVV10, 0.35 (39%) in optB88-vdW and 0.16 (18%) in RPBE. On average rev-vdW-DF2 put the 7 from the gas 0.56 eV (77%) too low, the 5 splittings on the surface 0.29 eV (31%) too low and the 3 recombinations 0.28 eV (22%) too high. In rev-vdW-DF2, 29 differences between them of over 0.2 eV (0.87 on average) were 58% off, and 86% had the right sign. So rev-vdW-DF2 missed our pass mark (0.2 eV and 25%, with differences under 50% off and 85% right in sign). RPBE met it. Trends between faces are barely tested. No measured case had a halogen, a precursor or a large ligand, or was on Mo or a silicide.", "In all 26 whole reactions that were checked against tabulated enthalpies (of metal halides, carbonyls and RuO₄), all four methods put the way from the gaseous precursor to the film too far uphill, by a mean 1.6 to 1.9 eV a molecule (47% to 57% of the mean size). Their spread doesn't show this error, and how it's shared among the steps is unknown.", "A random 162 steps were searched again on PET-MAD alone, about three times as hard and from another seed. In rev-vdW-DF2 its top was over 0.1 eV lower (about 14% of a typical barrier) in 24, and that much higher in 11. Only 10 of the lower ones were converged saddles that lead to the products, and those were at most 0.5 eV lower.", "As a test of the program alone, VASP made r²SCAN+rVV10 single points on the same structures for 1099 steps of smaller fragments without spin. Its barriers differed from our DFT code's by a mean 0.004 eV (0.6% of their mean size), and by at most 0.03."], "outcome": "The top is a saddle that was converged on DFT's forces, with a negative curvature along its mode. DFT relaxations from its two sides gave the structures before and after it. Those could stop at 0.05 eV/Å, so either may be a shelf and no true minimum.", "top_above_the_reactants_eV": {"rev-vdW-DF2": 0.07, "r²SCAN+rVV10": 0.12, "optB88-vdW": 0.07, "RPBE": 0.05, "range": "0.07 eV, of values near zero (0.05 eV without RPBE)"}, "reaction_energy_eV": {"rev-vdW-DF2": -0.58, "r²SCAN+rVV10": -0.71, "optB88-vdW": -0.55, "RPBE": -0.71, "range": "0.16 eV, 25% of their mean size (0.16 eV without RPBE)", "signs": "agree"}, "rates": {"about": "By transition-state theory, at kT/h over the highest in free energy of the top and the two sides, with no tunnelling, diffusion or count of equivalent paths. Where two fragments meet, a constant is per site, and is to be multiplied by both coverages. The adsorbate's atoms vibrate harmonically on a rigid slab, with imaginary modes and those under 50 cm⁻¹ raised to that, which understates the entropy of what is loosely bound.", "°C": [200, 300, 400], "forward": {"rev-vdW-DF2_zero_point_change_to_the_top_eV": -0.01, "rev-vdW-DF2_prefactor_over_the_top_at_300_°C_per_s": "2.0e+12", "log10_rate_constant_per_s": {"rev-vdW-DF2": [11.6, 11.8, 11.8], "r²SCAN+rVV10": [11.1, 11.3, 11.5], "optB88-vdW": [11.7, 11.8, 11.9], "RPBE": [11.8, 11.9, 12.0], "range": [0.7, 0.6, 0.5], "range_without_RPBE": [0.6, 0.5, 0.4]}}, "backward": {"rev-vdW-DF2_zero_point_change_to_the_top_eV": -0.01, "rev-vdW-DF2_prefactor_over_the_top_at_300_°C_per_s": "2.8e+12", "log10_rate_constant_per_s": {"rev-vdW-DF2": [5.6, 6.8, 7.7], "r²SCAN+rVV10": [3.7, 5.3, 6.3], "optB88-vdW": [6.0, 7.1, 7.9], "RPBE": [4.4, 5.8, 6.8], "range": [2.3, 1.8, 1.6], "range_without_RPBE": [2.3, 1.8, 1.6]}}}, "in_rev-vdW-DF2": {"apart": {"NiI2*": "Ni to 3 Si; I to 1 Si (×2)", "NiI*": "Ni to 2 Ni and 3 Si; I to 1 Si", "I*": "I to 1 Si"}, "along_the_path": {"before": {"eV_against_the_top_on_the_structures_mesh": -0.07, "parting_Ni1–I3_Å": 2.58, "bonded": "Ni to 3 Si; I to 1 Si (×2)"}, "top": {"eV_against_the_top_on_the_structures_mesh": 0.0, "parting_Ni1–I3_Å": 2.79, "bonded": "Ni to 3 Si; I to 1 Si; I to 2 Si"}, "after": {"eV_against_the_top_on_the_structures_mesh": -0.26, "parting_Ni1–I3_Å": 4.26, "bonded": "Ni to 1 Ni and 3 Si; I to 1 Si (×2)"}}, "at_the_top": {"bonds_to_the_slab_Å": {"Ni1–Si(s)": [2.21, 2.32, 2.33], "I2–Si(s)": [2.77], "I3–Si(s)": [2.89, 3.1]}, "own_bonds_Å": {"Ni1–I2": 2.74, "Ni1–I3": 2.79}, "bader_charge_e": -0.86, "bader_charges_e": {"Ni1": -0.25, "I2": -0.32, "I3": -0.29}, "work_function_eV": {"clean": 4.92, "with_it": 4.96}, "largest_move_of_a_slab_atom_Å": 0.25, "wavenumbers_cm-1": "25i 33 40 49 90 96 143 166 214", "structure_Å": "Ni1 0.00 0.00 0.98; I2 0.46 -2.35 2.30; I3 1.56 1.88 2.34; Si(s) -1.29 -1.19 -0.53; Si(s) -0.03 1.93 -0.32; Si(s) 1.72 -0.34 -0.38; Si(s) 1.51 -3.58 0.05; Si(s) 3.13 2.58 0.01"}}, "run_times": ["a search for a fragment's poses with the learned potential PET-MAD (93 atoms): 347 s on 16 vCPUs (AMD EPYC).", "a search for a step's saddles with the learned potential PET-MAD (93 atoms): 635 s on 16 vCPUs (AMD EPYC).", "rev-vdW-DF2 search for a saddle and its ends in our DFT code, with the learned potential PET-MAD choosing the steps (93 atoms): 1,184 s on 16 vCPUs (AMD EPYC).", "rev-vdW-DF2 relaxation of a slab in our DFT code (90 atoms): 40 s on 16 vCPUs (AMD EPYC).", "rev-vdW-DF2 single point on a slab in our DFT code, with a search for lower electronic states, 3 runs (90 to 93 atoms): 27 to 316 s each on 16 vCPUs (AMD EPYC).", "r²SCAN+rVV10 single point on a slab in our DFT code, with a search for lower electronic states, 2 runs (90 to 93 atoms): 106 to 126 s each on 16 vCPUs (AMD EPYC).", "optB88-vdW single point on a slab in our DFT code, with a search for lower electronic states, 2 runs (90 to 93 atoms): 44 to 47 s each on 16 vCPUs (AMD EPYC).", "RPBE single point on a slab in our DFT code, with a search for lower electronic states, 2 runs (90 to 93 atoms): 29 to 45 s each on 16 vCPUs (AMD EPYC).", "searches for saddles and their ends with a learned potential, and not DFT (93 atoms): 31 s on one shared H100.", "rev-vdW-DF2 force constants of an adsorbate by finite differences in our DFT code (93 atoms): 237 s on 16 vCPUs (AMD EPYC)."]}